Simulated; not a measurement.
{"formula": "TiP2S6", "space_group": "Fdd2", "property": "band gap", "method": {"name": "HSE06, without phonons or spin–orbit coupling, but for the values that name the coupling", "program": "dft", "known_error": "In our tests on 150 semiconductors to which it gave 1 to 4 eV, HSE06 missed the measured gap by 0.3 eV on average, and was up to about 1 eV too narrow in ionic ones."}, "notes": ["HSE06's band edges were sought on its k-mesh, at points where the ground state's bands lie at or near their edges, and where its own levels pointed to a narrower gap. So a place that symmetry doesn't fix is usually taken from those bands, and is only rough.", "Coordinates of k are in the reciprocal axes of the conventional cell."], "caution": "The crystal's structure or ground state is in some doubt; see the notes after the results.", "structure": {"cell": {"a": 7.948, "b": 11.274, "c": 21.169}, "sites": [["Ti", "8a", 0, 0, 0], ["P", "16b", 0.1087, 0.0625, 0.1635], ["S", "16b", 0.0188, 0.2292, 0.1739], ["S", "16b", 0.0308, 0.2723, 0.3294], ["S", "16b", 0.0159, 0.2159, 0.9865]], "relaxed_in": "r²SCAN", "starting_structure": "a measured one from the Crystallography Open Database"}, "values": {"band_gap_eV": 2.38, "gap_type": "indirect, but nearly direct", "valence_top_at": "near k = (0.47, 0.33, 0)", "conduction_bottom_at": "near k = (0.59, 0, 0)", "least_direct_gap_eV": 2.41, "least_direct_gap_at": "near k = (0.52, 0.23, 0)", "band_gap_with_spin_orbit_eV": 2.38}, "ground_state": {"method": "r²SCAN", "program": "dft", "energy_above_hull_meV_per_atom": 0, "band_gap_eV": 1.64, "magnetic_order": "none"}, "notes_on_the_results": {"notes": ["At their nearest, the two edges' k-points lie 0.21 Å⁻¹ apart.", "Spin–orbit coupling doesn't change the gap in r²SCAN on this structure, and so is taken not to change HSE06's.", "The remaining notes are on the crystal's structure and ground state.", "Its volume ends 9% larger and its cell's a ends 7% longer than in the measured structure from which it began, which is beyond the usual error."]}, "run_times": {"this_property": ["HSE06 single point with band energies (18 atoms, 24 k-points, bands at 3 k-points): 3.5 min on 16 vCPUs (AMD EPYC).", "r²SCAN+SOC single point with band energies (18 atoms, 24 k-points, with a search for the band edges): 10 min on 16 vCPUs (AMD EPYC).", "Together these used 3.7 vCPU-hours.", "Of these, the runs added for a study of the band edges with spin–orbit coupling used 2.8 vCPU-hours."]}}